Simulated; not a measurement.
{"formula": "Hf4Fe2Bi5", "space_group": "P2/m", "property": "altermagnetism and spin splitting", "method": {"name": "r²SCAN+rVV10", "program": "dft", "known_error": "Its classing of a given order agreed with a second analysis for all 137 antiferromagnets in our tests, so it is as sure as the calculated order and structure."}, "notes": ["The values leave out spin–orbit coupling.", "The remaining notes are on the crystal's structure and ground state.", "r²SCAN puts the magnetic metals Cr, Fe and Co too low in energy beside many of their compounds, so one that has been made can seem unstable, most of all where that element is among its competing phases.", "r²SCAN+rVV10 can give a metal moments that are too large, or that the real one lacks, and can choose the wrong order."], "values": {"is_altermagnet": false, "largest_spin_moment_within_a_sphere_μB": 1.47}, "structure": {"cell": {"a": 8.509, "b": 3.349, "c": 11.346, "beta": 113.08}, "sites": [["Hf", "2m", 0.0381, 0, 0.7892], ["Hf", "2m", 0.2081, 0, 0.5498], ["Fe", "2n", 0.014, 0.5, 0.6124], ["Bi", "1b", 0, 0.5, 0], ["Bi", "2n", 0.3028, 0.5, 0.3518], ["Bi", "2n", 0.3564, 0.5, 0.8063]], "relaxed_in": "r²SCAN+rVV10", "starting_structure": "a calculated one from the Alexandria database"}, "ground_state": {"method": "r²SCAN+rVV10", "program": "dft", "energy_above_hull_meV_per_atom": 162, "magnetic_order": "antiferromagnetic"}, "notes_on_the_results": {"notes": ["In the calculated order, spins are parallel out to 7.14 Å, and opposed in all of the Fe–Fe pairs at 8.10 Å and in all at 8.51 Å. The real crystal's pattern can be another.", "It isn't an altermagnet, since a translation takes one spin's atoms to the other's, which makes the two spins' bands the same at every k-point. None of the orders that were searched is one."]}}